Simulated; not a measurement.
{"formula": "Mg2Ni2Ge", "space_group": "Immm", "property": "Bader charges", "method": {"name": "r²SCAN, with Bader's analysis of the density", "program": "our DFT code", "known_error": "In our tests on over 100 crystals, our DFT code's and VASP's mean charges of an element differed by 0.01 e in the median, and by about 0.3 e at most, in perchlorates, where our DFT code's match a calculation with all the electrons."}, "notes": ["A Bader charge is not an oxidation state: in a salt it's usually smaller, and in an alloy it also counts how the atoms share the space.", "Our own script averages the atoms' charges, and gives any maximum of the density on a bond between two like atoms of a non-metal or metalloid to those atoms.", "Electrons between the atoms, as in an electride, count as an atom's unless the density has a maximum there."], "structure": {"cell": {"a": 3.848, "b": 4.989, "c": 7.867}, "sites": [["Mg", "4i", 0, 0, 0.3065], ["Ni", "4g", 0, 0.2569, 0], ["Ge", "2b", 0, 0.5, 0.5]], "relaxed_in": "r²SCAN", "starting_structure": "a calculated one from the Alexandria database"}, "values": {"mean_charges_e": {"Mg": 1.58, "Ni": -1.21, "Ge": -0.73}, "mean_basin_volumes_Å3": {"Mg": 6.2, "Ni": 20.7, "Ge": 21.9}}, "ground_state": {"method": "r²SCAN", "program": "our DFT code", "energy_above_hull_meV_per_atom": 57, "magnetic_order": "none"}, "run_times": {"this_property": ["Our DFT code, r²SCAN single point with Bader charges (5 atoms, 1,280 k-points): 19 s on 4 vCPUs (AMD EPYC)."]}}